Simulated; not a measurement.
{"formula": "CsTlCoCl4", "space_group": "P2_1/m", "property": "band gap", "method": {"name": "HSE06, without phonons or spin–orbit coupling, but for the values that name the coupling", "program": "dft", "known_error": "In our tests on 44 magnetic insulators of 3d metals, HSE06 missed the measured gap, mostly an edge of absorption, by 0.7 eV on average, and was usually too wide."}, "notes": ["Whether the gap is direct is judged in the zone of the magnetic cell, which is twice as large as the crystal's primitive cell and folds its bands.", "Excitations within a partly filled d shell can absorb light far below this gap.", "That is with the moments along c, and is only an estimate, since a magnet's band edges may be other states in the two methods.", "The remaining notes are on the crystal's structure and ground state.", "r²SCAN+U+rVV10 can choose the wrong magnetic order, or give one to a crystal that really has none."], "structure": {"cell": {"a": 6.4, "b": 7.083, "c": 9.514, "beta": 105.34}, "sites": [["Cs", "2e", 0.256, 0.25, 0.4001], ["Tl", "2e", 0.6645, 0.25, 0.9799], ["Co", "2e", 0.1138, 0.25, 0.7843], ["Cl", "2e", 0.1694, 0.25, 0.0323], ["Cl", "2e", 0.7595, 0.25, 0.6633], ["Cl", "4f", 0.2765, -0.0103, 0.7253]], "relaxed_in": "r²SCAN+U+rVV10 (U = 2.3 eV on Co)", "starting_structure": "a calculated one from the Alexandria database"}, "values": {"band_gap_eV": 4.16, "gap_type": "indirect", "least_direct_gap_eV": 4.21, "band_gap_with_spin_orbit_eV": 4.13, "sizes_of_the_largest_moments_within_atomic_spheres_μB": {"Co": 2.58}}, "ground_state": {"method": "r²SCAN+U+rVV10", "program": "dft", "energy_above_hull_meV_per_atom": 13, "band_gap_eV": 3.26, "band_gap_with_spin_orbit_eV": 3.23, "magnetic_order": "antiferromagnetic"}, "notes_on_the_results": {"notes": ["The gap with spin–orbit coupling is HSE06's, less the 0.03 eV that the coupling takes from the gap in r²SCAN+U+rVV10 on this structure."]}, "run_times": {"this_property": ["HSE06 single point with band energies (28 atoms, 8 k-points, bands at 5 k-points, spin-polarised): 79 s on 32 vCPUs (Intel Xeon)."]}}